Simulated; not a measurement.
{"subject": "Diffusion of one W adatom on Cu(100) with a quarter monolayer of C", "series": ["Adatoms on Cu(100) with a quarter monolayer of C, in which the adatom changes", "W adatoms on Cu(100), with a quarter monolayer of an adsorbate, in which the adsorbate changes"], "substrate": "The cell has Cu₈₀C₄ and one adatom, in 10.07 × 10.07 Å at 90°, and is 23.9 Å high. It was cut from the fcc crystal (a = 3.561 Å in r²SCAN+rVV10), with close-packed rows along x, and its lowest 32 atoms are held. The added element's arrangement is a chosen model, p(2×2) and begun in the fourfold hollows, and wasn't compared with others, such as mixed, clustered or misfitted ones. The clean slab was relaxed in each semilocal method, also from one random shake, which found nothing lower by over 0.02 eV. No other reconstruction was tried, whatever the real face does.", "method": {"r²SCAN+rVV10": "Plane-wave PAW in the DFT code, with a cutoff of 450 eV (the middle of a smooth one), 3 × 3 k-points centred on Γ, Gaussian smearing of 0.15 eV extrapolated to zero, and a dipole correction. Spin is collinear, with a free moment. Each site and saddle is converged to 0.03 eV/Å on DFT's own forces, and each saddle's DFT curvature along its path is negative or nearly zero, unless a doubt says otherwise. Forces had an SCF tolerance of 1e-6 eV an atom, which is looser than the default. Each energy had the default, and the program's search for lower electronic states. Its search took in a site that another search had found, and that proved lower in this method.", "PBEsol": "Converged in the same way at its own lattice constant (+0.1%), with a cutoff of 420 eV. It had a search of its own, from r²SCAN+rVV10's paths. Its search took in a site that another search had found, and that proved lower in this method.", "RPBE": "Converged in the same way at its own lattice constant (+3.2%), with a cutoff of 420 eV. r²SCAN+rVV10's points didn't give its barriers, so it had a search of its own, from those paths.", "search": "The learned potential PET-MAD-S v1.6.0, corrected to this case's 25 r²SCAN+rVV10 points, proposed the structures. From 9 unlike places it found 6 sites and traced 10 paths between sites. Exchange with the surface's atoms isn't covered. Every energy here is DFT's, but which sites a saddle joins, and the stability of each point in other directions, rest on that corrected potential.", "left_out": "The energies have no zero-point or thermal part, and no spin–orbit coupling. The cell is neutral, and the surface has no defects but those named."}, "known_errors": ["No measurement on a strained, capped, alloyed or partly covered metal was compared. Against 87 measured barriers on flat faces, mostly of metals, r²SCAN+rVV10's median error is 26% (0.08 eV), more often too high than too low, which misses our mark of 20%. Between cases that share an adatom or a substrate and differ by over 0.1 eV, it has the right order in 169 of 186 pairs, with a mean error of 47% of the mean difference. The measurements have errors too, and those of different laboratories sometimes differ severalfold. On the 67 that all three have, the median errors are 25% in r²SCAN+rVV10, 26% in PBEsol and 19% in RPBE.", "Against 26 measured adsorption energies of metal atoms, nearly all on metals, r²SCAN+rVV10's median error is 26% (0.53 eV; always guessing the measured median gives 15%), and it binds too strongly in 21. That misses our mark of 10%.", "A harder search from other starts, begun on another potential, was made for 24 random cases of this sort. It changed none of 31 barriers by over 0.03 eV, and 2 more had a value in only one of the searches. Rearranged structures are only met by chance, and it met one over 0.1 eV below the usual search's lowest in 1 of those cases. In one its lowest site was 1.6 eV (20%) higher.", "In 15 random cases on flat metals, two more layers with a finer k-mesh and more vacuum changed barriers by a mean of 0.01 eV (2% of their mean size) and at most 0.03 eV, and adsorption energies by a mean of 0.04 eV (1% or less of their mean size) and at most 0.14 eV. In 1 case the larger cell gave no barrier. In one more the two cells' lowest sites were unlike structures, 2.8 eV apart.", "In 11 random cases on flat metals, a wider cell changed barriers by a mean of 0.01 eV (3% of their mean size) and at most 0.07 eV, and adsorption energies by a mean of 0.04 eV (1% of their mean size) and at most 0.11 eV. In one more the two cells' lowest sites were unlike structures, 1.1 eV apart."], "meanings": "An adsorption energy is from the clean slab and the free atom, and is negative where the atom binds. A barrier for hopping is the highest saddle on the lowest route that was found from the adatom's lowest site to a copy of it, less that site's energy. A structure counts as rearranged, and not as a site, if an atom of the slab has left its place, or if the adatom lies over 2 Å below where it would touch the slab from above (by covalent radii). The capping C isn't counted in that height, so a site may lie between the caps or under them. At a site the C may have moved to the next hollow, but not off the slab.", "doubts": ["Some of these results are doubtful; see the notes after them."], "energies_eV": {"barrier for hopping, in the easiest direction": {"r²SCAN+rVV10": 0.533, "PBEsol": 0.586, "RPBE": 0.655}, "adsorption energy": {"r²SCAN+rVV10": -4.903, "PBEsol": -5.617, "RPBE": -4.605}, "adsorption energy in the rearranged structure": {"r²SCAN+rVV10": -5.951}}, "agreement_between_methods": ["The barrier for hopping spans 0.122 eV among these 3 methods, or 21% of their mean size.", "The adsorption energy spans 1.012 eV among these 3 methods, or 20% of their mean size.", "They agree on the sign of each energy that more than one of them gives."], "rates_per_second": {"about": "At 25, 100, 250 and 400 °C, for crossing one copy of that saddle from the site that its barrier counts from, by transition-state theory with no tunnelling or recrossing. Every method takes r²SCAN+rVV10's prefactors, which treat the adatom alone, on a held slab, as a quantum harmonic oscillator. The prefactors haven't been checked against measurements, and an error of 0.1 eV in a barrier changes a rate 49-fold at 25 °C and 5.6-fold at 400 °C.", "hopping, in the easiest direction": {"prefactor": "2.6e12, 2.6e12, 2.6e12, 2.6e12 (from vibrations of 2.0, 4.8 and 5.5 THz at the site, and 3.3 and 6.2 THz across the saddle)", "r²SCAN+rVV10": "2.5e3, 1.6e5, 1.9e7, 2.6e8", "PBEsol": "3.2e2, 3.2e4, 5.9e6, 1.1e8", "RPBE": "2.2e1, 3.7e3, 1.3e6, 3.2e7", "fastest_over_slowest": "1.2e2, 44, 15, 8.2"}}, "routes_in_r²SCAN+rVV10": {"barrier for hopping, in the easiest direction": "Routes of this height span the whole plane. On the corrected potential one of them has 4 moves, of 0.7, 2.6, 2.6 and 0.7 Å, and advances by (-5.0, 0.0) Å."}, "sites_and_saddles_in_r²SCAN+rVV10": {"lowest site": {"nearest_neighbours_A": "2 C at 1.95, 2 Cu at 2.59, 2 Cu at 2.69", "height_over_the_clean_slab's_outermost_atom_A": 1.57, "most_displaced_atom_of_the_slab": "C, by 1.21 Å, with its neighbours 1 Cu at 1.90, 1 Cu at 1.92, 1 W at 1.95, 1 Cu at 1.97 Å", "adatom's_Hirshfeld_moment_muB": 1.23, "cell's_moment_muB": 1.27, "change_in_the_work_function_eV": -0.4, "atoms_around_the_adatom_A": "W 0.00 0.00 0.00; C -1.76 0.44 -0.74; C 1.76 -0.43 -0.74; Cu 0.80 -1.72 -1.76; Cu -0.80 1.72 -1.76; Cu 1.61 1.14 -1.83; Cu -1.61 -1.14 -1.83; Cu 0.00 0.00 -3.62; Cu -3.31 1.16 -1.70; Cu 3.31 -1.15 -1.70; Cu 1.27 3.53 -1.85; Cu -1.27 -3.53 -1.85"}, "saddle of the hop": {"energy_over_the_lowest_site_eV": 0.533, "nearest_neighbours_A": "1 C at 1.84, 1 Cu at 2.36", "height_over_the_clean_slab's_outermost_atom_A": 1.52, "most_displaced_atom_of_the_slab": "C, by 0.73 Å", "adatom's_Bader_charge_e": 0.69, "adatom's_Hirshfeld_moment_muB": 2.03, "cell's_moment_muB": 2.11, "change_in_the_work_function_eV": -0.58, "adatom's_rough_share_of_the_motion_along_the_path": 0.9, "atoms_around_the_adatom_A": "W 0.00 0.00 0.00; C -1.17 1.18 -0.79; Cu 0.06 -0.06 -2.36; Cu 0.19 -2.36 -1.62; Cu 2.36 -0.18 -1.62; Cu -2.39 -0.10 -1.77; Cu 0.10 2.40 -1.77; Cu -2.40 2.41 -1.74; Cu -2.39 -2.53 -1.79; Cu 2.54 2.39 -1.79; Cu 2.64 -2.64 -1.80; Cu -1.22 1.23 -3.79; Cu -1.21 -1.41 -3.76; Cu 1.43 -1.42 -3.68; Cu 1.42 1.22 -3.76"}, "other site 1": {"energy_over_the_lowest_site_eV": 0.102, "nearest_neighbours_A": "1 C at 1.86, 2 Cu at 2.46, 2 Cu at 2.72", "height_over_the_clean_slab's_outermost_atom_A": 1.44, "most_displaced_atom_of_the_slab": "C, by 0.72 Å", "adatom's_Bader_charge_e": 0.73, "adatom's_Hirshfeld_moment_muB": 1.87, "cell's_moment_muB": 2.12, "change_in_the_work_function_eV": -0.52, "atoms_around_the_adatom_A": "W 0.00 0.00 0.00; C -1.71 0.00 -0.74; Cu -0.68 1.38 -1.92; Cu -0.68 -1.38 -1.92; Cu 1.75 -1.29 -1.63; Cu 1.75 1.29 -1.63; C 3.12 0.00 -1.38; Cu 0.62 0.00 -3.61; Cu -3.11 1.21 -1.67; Cu -3.11 -1.21 -1.67; Cu -1.90 0.00 -3.65; Cu -0.54 3.76 -1.78; Cu -0.54 -3.76 -1.78"}, "other site 2": {"energy_over_the_lowest_site_eV": 0.121, "nearest_neighbours_A": "2 C at 2.07, 4 Cu at 2.52", "height_over_the_clean_slab's_outermost_atom_A": 1.25, "most_displaced_atom_of_the_slab": "C, by 0.83 Å", "adatom's_Bader_charge_e": 1.0, "adatom's_Hirshfeld_moment_muB": 1.42, "cell's_moment_muB": 1.57, "change_in_the_work_function_eV": -0.28, "atoms_around_the_adatom_A": "W 0.00 0.00 0.00; C -1.98 0.00 -0.61; C 1.98 0.00 -0.61; Cu -1.22 1.44 -1.67; Cu 1.23 1.43 -1.67; Cu 1.22 -1.44 -1.68; Cu -1.22 -1.43 -1.68; Cu 0.00 0.00 -3.41; Cu 3.66 -1.20 -1.43; Cu -3.66 -1.20 -1.43; Cu -3.66 1.20 -1.44; Cu 3.66 1.21 -1.44"}, "rearranged structure": {"energy_over_the_lowest_site_eV": -1.049, "nearest_neighbours_A": "1 C at 1.85, 1 C at 1.89, 1 Cu at 2.36", "height_over_the_clean_slab's_outermost_atom_A": 1.48, "most_displaced_atom_of_the_slab": "C, by 2.40 Å, with its neighbours 1 W at 1.85, 1 Cu at 1.92 Å", "adatom's_Bader_charge_e": 1.08, "adatom's_Hirshfeld_moment_muB": 0.0, "change_in_the_work_function_eV": -0.71, "atoms_around_the_adatom_A": "W 0.00 0.00 0.00; C -1.42 -1.04 -0.56; C 1.44 -0.90 -0.84; Cu 0.30 0.30 -2.32; Cu 0.04 -2.21 -1.63; Cu -2.22 0.36 -1.75; Cu 0.11 2.53 -1.53; Cu 2.77 0.28 -1.72; Cu -2.48 -2.16 -1.71; Cu 2.59 -2.20 -1.74; Cu -1.14 -1.00 -3.71; Cu -2.34 2.82 -1.78; Cu -1.11 1.63 -3.65; Cu 1.48 -1.05 -3.77"}}, "in_the_other_searches": {"PBEsol": {"lowest site": {"nearest_neighbours_A": "2 C at 1.93, 2 Cu at 2.57, 2 Cu at 2.71", "size_of_the_adatom's_moment_muB": 0.0}, "saddle of the easiest hop": {"place": "0.4 Å from the site atop an atom", "nearest_neighbours_A": "1 C at 1.84, 1 Cu at 2.32, 1 Cu at 2.68", "size_of_the_adatom's_moment_muB": 1.16}}, "RPBE": {"lowest site": {"nearest_neighbours_A": "2 C at 1.92, 2 Cu at 2.63, 1 Cu at 2.83, 1 Cu at 2.84", "size_of_the_adatom's_moment_muB": 0.0}, "saddle of the easiest hop": {"nearest_neighbours_A": "1 C at 1.80, 1 Cu at 2.43", "size_of_the_adatom's_moment_muB": 1.65}}}, "clean_surface": {"work_function_eV": {"r²SCAN+rVV10": 5.07, "PBEsol": 5.06, "RPBE": 4.74}, "top_layer's_d_band_centre_from_the_Fermi_level_eV": {"r²SCAN+rVV10": {"Cu": -3.12}}}, "free_atom": {"moment_muB": {"r²SCAN+rVV10": 6.0, "PBEsol": 6.0, "RPBE": 6.0}, "note": "Each is that method's lowest state, while the real atom has 4 unpaired electrons (by ASE's table)."}, "notes_on_the_results": {"doubts": ["PBEsol converged on a lower minimum than the one given, which the search's last paths don't include, so it may have missed a lower site.", "RPBE converged on a lower minimum than the one given, which the search's last paths don't include, so it may have missed a lower site.", "The search met a structure in which the atom has gone beneath the surface, or displaced or reacted with its atoms, and which is 1.05 eV lower in r²SCAN+rVV10, 1.07 eV lower in PBEsol and 2.12 eV lower in RPBE. So any barriers are those of a metastable adatom, and the barrier to that structure, which wasn't calculated, may be lower.", "The methods give the adatom unlike spins at its lowest site, with 1.2 μB in r²SCAN+rVV10, 0.0 μB in PBEsol and 0.0 μB in RPBE."]}, "run_times": ["r²SCAN+rVV10 relaxation of a bulk metal in the DFT code (1 atoms): 8 s on 8 vCPUs (AMD EPYC).", "r²SCAN+rVV10 relaxation of a clean slab (84 atoms): 483 s on 16 vCPUs (AMD EPYC).", "search for sites and paths on the learned potential PET-MAD-S v1.6.0 (85 atoms): 439 s on 8 vCPUs (AMD EPYC).", "r²SCAN+rVV10 single points that steer the search in the DFT code, 5 runs (85 atoms): 317 to 616 s each on 16 vCPUs (AMD EPYC, Intel Xeon, Intel Xeon 6975P-C).", "search for sites and paths on the learned potential PET-MAD-S v1.6.0, corrected to the DFT points so far, 17 runs (85 atoms): 341 to 1,420 s each on 8 vCPUs (AMD EPYC, Intel Xeon).", "r²SCAN+rVV10 points that settle a minimum, and its search for lower states, in the DFT code, 3 runs (85 atoms): 704 to 1,257 s each on 16 vCPUs (Intel Xeon, Intel Xeon 6975P-C).", "r²SCAN+rVV10 points that settle a saddle, and its search for lower states, in the DFT code (85 atoms): 3,648 s on 16 vCPUs (Intel Xeon).", "r²SCAN+rVV10 single point of a clean slab, with the search for lower states, in the DFT code (84 atoms): 412 s on 16 vCPUs (AMD EPYC).", "r²SCAN+rVV10 states of a free atom in the DFT code (1 atoms): 31 s on 8 vCPUs (AMD EPYC).", "r²SCAN+rVV10 single points for the adatom's vibrations in the DFT code, 2 runs (85 atoms): 763 to 795 s each on 16 vCPUs (AMD EPYC).", "PBEsol relaxation of a bulk metal in the DFT code (1 atoms): 7 s on 8 vCPUs (AMD EPYC).", "PBEsol relaxation of a clean slab, 2 runs (84 atoms): 35 to 234 s each on 16 vCPUs (AMD EPYC).", "PBEsol single point of a clean slab, with the search for lower states, in the DFT code (84 atoms): 226 s on 16 vCPUs (AMD EPYC).", "PBEsol states of a free atom in the DFT code (1 atoms): 13 s on 8 vCPUs (AMD EPYC).", "PBEsol points that settle a minimum, and its search for lower states, in the DFT code, 2 runs (85 atoms): 598 to 638 s each on 16 vCPUs (AMD EPYC 9755, Intel Xeon).", "PBEsol points that settle a saddle, and its search for lower states, in the DFT code (85 atoms): 2,723 s on 16 vCPUs (Intel Xeon).", "RPBE relaxation of a bulk metal in the DFT code (1 atoms): 6 s on 8 vCPUs (AMD EPYC).", "RPBE relaxation of a clean slab, 2 runs (84 atoms): 21 to 281 s each on 16 vCPUs (AMD EPYC).", "RPBE single point of a clean slab, with the search for lower states, in the DFT code (84 atoms): 268 s on 16 vCPUs (AMD EPYC).", "RPBE states of a free atom in the DFT code (1 atoms): 13 s on 8 vCPUs (AMD EPYC).", "RPBE points that settle a minimum, and its search for lower states, in the DFT code, 5 runs (85 atoms): 856 to 3,942 s each on 16 vCPUs (AMD EPYC 9755, Intel Xeon).", "RPBE points that settle a saddle, and its search for lower states, in the DFT code, 6 runs (85 atoms): 392 to 1,584 s each on 16 vCPUs (AMD EPYC, Intel Xeon).", "RPBE single points that steer the search in the DFT code, 3 runs (85 atoms): 146 to 368 s each on 16 vCPUs (AMD EPYC).", "r²SCAN+rVV10 points that settle a minimum, and its search for lower states, in the DFT code (85 atoms): 105 s on one H100.", "PBEsol points that settle a minimum, and its search for lower states, in the DFT code, 3 runs (85 atoms): 37 to 103 s each on one H100.", "r²SCAN+rVV10 single points for the adatom's vibrations in the DFT code (85 atoms): 57 s on one H100.", "PBEsol single points that steer the search in the DFT code, 3 runs (85 atoms): 14 to 19 s each on one H100.", "PBEsol points that settle a saddle, and its search for lower states, in the DFT code (85 atoms): 59 s on one H100.", "RPBE points that settle a minimum, and its search for lower states, in the DFT code, 2 runs (85 atoms): 53 to 110 s each on one H100.", "RPBE single points that steer the search in the DFT code (85 atoms): 21 s on one H100.", "RPBE points that settle a saddle, and its search for lower states, in the DFT code (85 atoms): 51 s on one H100."]}